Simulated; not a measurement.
{"formula": "ScRhPtIn", "space_group": "I-4m2", "property": "orbital make-up of the electronic states", "method": {"name": "r²SCAN, with Löwdin's projections of the states", "program": "our DFT code", "known_error": "In our tests on 61 crystals, our DFT code and VASP agreed within 0.05 eV on a centre and 1 point on a share nine times in ten, but another choice of orbitals often changes a share by 10 to 60% of itself, and typically moves a centre by 0.1 eV, or by 0.3 for an early metal's d and 0.7 for a metal's p."}, "notes": ["Our DFT code projects the states on free atoms' orbitals, made orthogonal by Löwdin's method, and our own script averages over energy, so counts and shares are approximate.", "A shell's centre is the mean energy of the middle 80% of its filled states, over all its element's atoms, and its marks are the means around their 10% and 90% points. Its count includes its share of the bonds, so a formally empty shell has one too.", "Energies are from the Fermi level, and states are counted down to −12 eV, or −17 for Sc 3d, In 5s and In 5p. A shell may have gaps between its marks, so its centre is a mean and needn't be a level. Weight in a distant band can pull a mark far out, and the centre too.", "Densities of states are of both spins, and are converged to about 5%, except beside narrow peaks and in dips. Those at the Fermi level are averaged over about 0.1 eV, so beside a steep edge they take in its tail.", "The rest of the states lies in shells that aren't named, such as most elements' outer s, or in no orbital, as between the atoms. Most metals' empty p shells aren't projected on, so their neighbours' counts and shares take in part of that weight.", "The d shell of Sc is wide enough to take in part of the neighbours' states, so its weight in the filled states and at the Fermi level can be too high.", "These states are calculated without spin–orbit coupling, which would split In 5p and Pt 5d."], "structure": {"cell": {"a": 4.307, "c": 7.252}, "sites": [["Sc", "2a", 0, 0, 0], ["Rh", "2c", 0, 0.5, 0.25], ["Pt", "2d", 0, 0.5, 0.75], ["In", "2b", 0, 0, 0.5]], "relaxed_in": "r²SCAN", "starting_structure": "a calculated one from the Alexandria database"}, "values": {"filled_shells": {"Sc 3d": {"electrons_per_atom": 1.8, "centre_eV": -2.85, "lower_mark_eV": -5.8, "upper_mark_eV": -0.6}, "Rh 4d": {"electrons_per_atom": 8.5, "centre_eV": -2.49, "lower_mark_eV": -4.5, "upper_mark_eV": -1.4}, "Pt 5d": {"electrons_per_atom": 9.0, "centre_eV": -3.84, "lower_mark_eV": -5.0, "upper_mark_eV": -2.1}, "In 5s": {"electrons_per_atom": 1.2, "centre_eV": -6.68, "lower_mark_eV": -8.5, "upper_mark_eV": -1.8}, "In 5p": {"electrons_per_atom": 2.3, "centre_eV": -3.65, "lower_mark_eV": -6.0, "upper_mark_eV": -0.8}}, "states_at_the_fermi_level_per_eV_per_atom": 0.26, "mean_states_per_eV_per_atom_in_ranges_from_the_fermi_level": {"−1.5 to 0 eV": 0.4, "−0.3 to 0 eV": 0.26, "0 to 0.3 eV": 0.31, "0 to 1.5 eV": 0.53}, "shares_at_the_fermi_level_percent": {"Sc 3d": 32, "In 5p": 25, "Rh 4d": 21, "Pt 5d": 9, "In 5s": 2, "the rest": 10}, "states_at_the_fermi_level_per_eV_per_atom_of_its_element": {"Sc 3d": 0.34, "Rh 4d": 0.22, "Pt 5d": 0.099, "In 5s": 0.023, "In 5p": 0.26}}, "ground_state": {"method": "r²SCAN", "program": "our DFT code", "energy_above_hull_meV_per_atom": 2, "magnetic_order": "none"}, "notes_on_the_results": {"notes": ["Within 1.5 eV of the Fermi level the density of states, per eV and atom and averaged over about 0.1 eV, is highest (0.92) at the lower end of that range. Within 1.5 eV of the Fermi level it is lowest (0.26) at −0.10 eV."]}, "run_times": {"this_property": ["Our DFT code, r²SCAN single point with density of states (4 atoms, 10×10×10 k-mesh, 18×18×18 k-mesh for the density of states): 48 s on 4 vCPUs (AMD EPYC)."]}}